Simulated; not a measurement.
{"material": "amorphous SiO₂/largely crystalline HfO₂ with an oxide layer of 75% Gd and 25% Sr", "family": "dipole layers between amorphous silica and largely crystalline hafnia", "design": {"dopant": "Sr", "codopant": "Gd", "share": 75}, "added_cations_1e14_per_cm2": {"Gd": 5.44, "Sr": 1.81}, "method": "Learned potentials made this structure. NEP89 quenched the two films, and PET-MAD relaxed them, and then, with every mass set to 25 u, melted the middle of the stack at 5000 K, held it at 3200 K for 4.5 ps, cooled it to 1400 K in 9 ps and then to 100 K, and relaxed it. r²SCAN in VASP at 420 eV (PAW, Γ point, dipole correction) then relaxed it for up to 12 steps, towards 0.12 eV/Å. Atoms tagged 0 stayed where the potentials put them, and those tagged 2 moved as one body. A threshold shift is the vacuum step of a blank, which is the same stack with a layer of HfO₂, less this stack's. The learned potential is poor for open 4f shells, so it melted Y in place of Gd, and only the DFT relaxation tells the two apart. There Gd is trivalent, with its 4f electrons held in the core, so their levels are left out of the gap. Our DFT code has no PAW file of Eu, Gd or Yb with 4f in the core, so VASP calculated these cells. The undoped ones are our DFT code's.", "check_against_measurements": "This method missed its check: for six elements, differences between mean shifts were 0.32 V off, where 0.25 was allowed and predicting no change gives 0.44. That supports a large change's direction, and not its size. The other quantities are unchecked. Measured with Gd alone, in other stacks: about −0.35 V from a cap of unknown dose, though +0.11 V without the gate's silicon overlayer (Caraveo-Frescas et al., Applied Physics Letters, 2012). Measured with Sr alone, in other stacks: the most negative of five caps of unknown dose (Kirsch et al., Applied Physics Letters, 2008), whose shifts were 0.25 to 0.6 V in size (Sivasubramani et al., VLSI Symposium 2007).", "limits": "There is no silicon channel, gate metal or fixed charge, and the layer was put at the interface by hand. The potentials have no explicit long-range electrostatics. PET-MAD's energies favour large dipoles more than r²SCAN's do, so it probably exaggerates differences between layers. The slab's free faces can set its gap. The melt's height is fixed by an assumed volume for each oxide, which the added thickness mostly repeats.", "note": "This is one small glass. Its step scatters from glass to glass by 0.6 to 1.2 V, depending on the layer, so only the mean of many is a prediction. A state's shares are of its weight inside VASP's PAW spheres, and another division would give other shares.", "zero_of_the_shifts": "The blank only adds HfO₂ to HfO₂, which should shift nothing, yet its vacuum step lies 0.26 ± 0.05 V from that of the stack with no layer, for an unknown cause. So the zero of these shifts is unsure by about that much, and those from the blank were mostly more negative than the measured ones.", "threshold_shift_of_all_cells_V": {"mean": -0.618, "standard_error": 0.074, "cells": 128, "mean_from_the_stack_with_no_layer": -0.353}, "r2SCAN": {"vacuum_step_hafnia_less_silica_eV": -1.252, "slab_gap_eV": 3.93, "highest_filled_state_shares": {"O": 0.94, "Si": 0.0, "Hf": 0.01, "Sr": 0.0, "Gd": 0.04}, "lowest_empty_state_shares": {"O": 0.15, "Si": 0.0, "Hf": 0.85, "Sr": 0.0, "Gd": 0.0}, "threshold_shift_V": -0.341, "largest_force_left_eV_per_angstrom": 1.253, "dopants": {"Gd": {"effective_coordination_number": 4.81, "oxygen_bond_angstrom": 2.286, "share_of_its_oxygens_on_Si": 0.76, "share_of_its_oxygens_on_Hf": 0.24}, "Sr": {"effective_coordination_number": 4.99, "oxygen_bond_angstrom": 2.55, "share_of_its_oxygens_on_Si": 0.58, "share_of_its_oxygens_on_Hf": 0.33}}, "Si_O_Si_bridges": 38, "oxygens_on_one_Si": 20, "O_O_bonds": 0}, "structure_from_the_learned_potentials": {"cell_angstrom": [10.5, 10.5, 29.0], "elements": "O O O Si O O Si O O Si Si Si O O Si Si O Si O Si O Si Si Si O O Si O Si O O O Si Si O O Si O O Si O O Si O O O O O O O O O O Si O Si Si O O Si O O O O O O O O Si O O O O O O O Hf Hf Hf Hf Hf Hf O Hf O Hf O O O O Hf O Hf O O O Hf O O Hf O O O O O O Hf Hf O O O O Hf Hf O O O O O O O O O O Hf O O O O O Hf Hf Hf Hf O Hf O Hf O O O O O Hf Sr O Gd Gd O O Gd O Gd O O O O O O O Gd Sr Gd", "tags": "1001000010000011101111011111001000101000010000101111001100011000011101012112222121111112122211222211221111112121212121112122212122112222121212211111111111111111111", "positions_angstrom": [[0.423, 0.302, 12.737], [1.394, 6.51, 7.359], [8.62, 4.161, 5.101], [9.664, 9.72, 12.619], [8.257, 10.079, 8.641], [5.277, 7.773, 5.573], [3.845, 8.242, 6.141], [9.301, 0.424, 6.54], [6.583, 0.01, 10.604], [4.896, 7.31, 8.852], [1.675, 0.043, 8.727], [8.517, 4.153, 8.229], [9.757, 8.275, 7.273], [2.667, 0.768, 7.69], [8.161, 0.026, 10.2], [8.6, 10.442, 16.913], [4.102, 0.544, 11.726], [6.628, 7.547, 6.427], [5.252, 8.272, 10.146], [4.83, 7.903, 11.679], [3.846, 2.168, 9.64], [9.407, 6.876, 13.149], [4.367, 3.67, 6.144], [5.669, 0.157, 11.912], [2.259, 4.632, 16.589], [9.645, 6.082, 11.759], [10.031, 5.634, 10.278], [9.055, 9.494, 11.114], [2.022, 5.938, 5.976], [6.277, 7.185, 7.994], [7.836, 7.236, 13.178], [3.202, 4.806, 6.01], [3.911, 0.792, 6.679], [8.727, 9.536, 7.19], [6.337, 2.709, 9.696], [3.847, 7.892, 7.745], [1.466, 3.194, 16.368], [3.892, 2.138, 5.721], [4.679, 3.568, 7.733], [0.535, 7.675, 8.079], [0.061, 2.708, 6.27], [0.731, 4.554, 10.412], [7.195, 4.681, 5.772], [7.486, 8.92, 6.359], [1.434, 8.998, 8.323], [0.747, 5.16, 5.259], [9.877, 6.057, 14.431], [3.81, 9.864, 5.898], [10.492, 6.957, 9.444], [8.725, 1.471, 10.65], [6.322, 1.272, 12.89], [4.188, 6.048, 9.573], [7.202, 4.192, 7.31], [10.064, 4.243, 5.921], [5.482, 6.545, 12.307], [6.584, 6.21, 13.481], [5.148, 2.332, 8.662], [7.341, 6.294, 5.71], [0.371, 0.977, 8.526], [3.112, 1.475, 10.855], [2.039, 0.343, 10.27], [2.702, 7.331, 5.387], [9.688, 4.899, 7.372], [8.979, 2.593, 8.346], [5.714, 4.137, 5.294], [3.247, 7.774, 11.873], [4.248, 0.052, 15.047], [8.654, 4.838, 9.715], [9.943, 1.676, 7.394], [6.131, 6.634, 14.986], [5.21, 1.019, 7.675], [5.475, 9.171, 12.616], [9.952, 0.748, 23.899], [0.174, 3.466, 15.447], [9.662, 7.078, 19.663], [1.203, 3.141, 21.883], [2.956, 4.558, 22.364], [1.203, 1.896, 23.471], [8.209, 7.14, 23.474], [8.263, 5.553, 19.066], [6.455, 4.56, 22.363], [8.054, 2.666, 19.79], [8.36, 3.683, 18.158], [8.331, 8.751, 19.841], [8.308, 1.213, 15.902], [3.789, 1.16, 16.648], [8.017, 6.011, 17.092], [8.214, 8.39, 21.891], [8.099, 0.008, 18.492], [1.205, 5.669, 22.084], [9.956, 9.805, 22.377], [1.206, 8.39, 21.89], [0.935, 3.343, 19.721], [10.026, 9.782, 20.263], [9.959, 8.437, 23.853], [2.954, 8.439, 23.847], [8.204, 1.894, 23.469], [2.953, 3.191, 23.839], [5.843, 1.007, 16.823], [6.373, 7.142, 16.943], [9.954, 3.19, 23.844], [4.704, 0.42, 22.08], [9.738, 4.382, 20.307], [6.552, 9.602, 20.318], [2.407, 7.752, 15.852], [1.059, 2.572, 17.805], [3.012, 8.535, 17.53], [3.361, 5.057, 18.278], [4.706, 5.673, 22.076], [1.232, 5.303, 18.966], [6.452, 3.19, 23.835], [3.055, 4.108, 20.187], [2.952, 9.807, 22.373], [5.968, 10.414, 18.535], [2.959, 5.996, 23.892], [6.907, 4.502, 20.189], [8.206, 0.417, 22.084], [4.011, 3.029, 18.019], [2.441, 2.196, 15.559], [4.132, 0.455, 18.873], [2.954, 0.75, 23.895], [7.166, 7.365, 18.951], [1.202, 0.418, 22.086], [4.702, 3.147, 21.88], [6.454, 9.808, 22.372], [6.225, 1.775, 19.67], [6.456, 5.997, 23.891], [1.43, 8.843, 18.93], [8.21, 3.141, 21.882], [8.207, 5.67, 22.08], [0.751, 0.349, 18.809], [4.155, 2.248, 19.844], [4.703, 1.896, 23.465], [4.707, 7.143, 23.47], [9.955, 5.995, 23.896], [9.956, 4.556, 22.368], [9.976, 1.83, 19.675], [1.206, 7.142, 23.475], [3.037, 7.01, 18.975], [6.457, 8.439, 23.844], [5.057, 8.775, 17.515], [4.705, 8.395, 21.888], [6.452, 0.75, 23.893], [1.161, 7.118, 19.91], [8.34, 4.247, 15.616], [8.614, 10.299, 13.688], [9.99, 1.498, 14.449], [2.796, 5.447, 11.203], [9.34, 2.802, 12.853], [2.159, 1.564, 19.882], [6.49, 0.034, 14.895], [4.977, 5.873, 17.509], [7.331, 2.968, 11.731], [2.37, 5.411, 13.202], [10.3, 8.271, 13.075], [2.322, 10.429, 17.235], [6.993, 4.645, 13.308], [7.625, 9.212, 16.378], [2.306, 2.57, 11.676], [10.204, 10.398, 17.058], [0.179, 2.367, 11.216], [2.646, 9.415, 13.622], [1.491, 5.926, 14.938]]}, "structure_after_r2SCAN": {"cell_angstrom": [10.5, 10.5, 29.0], "elements": "O O O Si O O Si O O Si Si Si O O Si Si O Si O Si O Si Si Si O O Si O Si O O O Si Si O O Si O O Si O O Si O O O O O O O O O O Si O Si Si O O Si O O O O O O O O Si O O O O O O O Hf Hf Hf Hf Hf Hf O Hf O Hf O O O O Hf O Hf O O O Hf O O Hf O O O O O O Hf Hf O O O O Hf Hf O O O O O O O O O O Hf O O O O O Hf Hf Hf Hf O Hf O Hf O O O O O Hf Sr O Gd Gd O O Gd O Gd O O O O O O O Gd Sr Gd", "tags": "1001000010000011101111011111001000101000010000101111001100011000011101012112222121111112122211222211221111112121212121112122212122112222121212211111111111111111111", "positions_angstrom": [[0.381, 0.045, 12.641], [1.394, 6.51, 7.359], [8.62, 4.161, 5.101], [9.617, 9.486, 12.542], [8.257, 10.079, 8.641], [5.277, 7.773, 5.573], [3.845, 8.242, 6.141], [9.301, 0.424, 6.54], [6.581, 0.014, 10.606], [4.896, 7.31, 8.852], [1.675, 0.043, 8.727], [8.517, 4.153, 8.229], [9.757, 8.275, 7.273], [2.667, 0.768, 7.69], [8.152, -0.066, 10.199], [8.531, 10.386, 16.904], [4.124, 0.51, 11.655], [6.628, 7.547, 6.427], [5.273, 8.278, 10.115], [4.777, 7.834, 11.604], [3.843, 2.194, 9.638], [9.315, 6.667, 13.079], [4.367, 3.67, 6.144], [5.641, 0.058, 11.902], [2.375, 4.144, 16.281], [9.7, 5.875, 11.737], [10.05, 5.57, 10.218], [8.992, 9.31, 11.045], [2.022, 5.938, 5.976], [6.277, 7.185, 7.994], [7.753, 7.062, 12.937], [3.202, 4.806, 6.01], [3.911, 0.792, 6.679], [8.727, 9.536, 7.19], [6.345, 2.69, 9.681], [3.847, 7.892, 7.745], [1.441, 2.804, 16.145], [3.892, 2.138, 5.721], [4.679, 3.568, 7.733], [0.535, 7.675, 8.079], [0.061, 2.708, 6.27], [0.736, 4.458, 10.267], [7.195, 4.681, 5.772], [7.486, 8.92, 6.359], [1.434, 8.998, 8.323], [0.747, 5.16, 5.259], [9.602, 5.839, 14.402], [3.81, 9.864, 5.898], [10.499, 6.934, 9.441], [8.763, 1.354, 10.633], [6.292, 1.093, 12.968], [4.196, 6.043, 9.561], [7.202, 4.192, 7.31], [10.064, 4.243, 5.921], [5.338, 6.428, 12.239], [6.494, 6.093, 13.362], [5.148, 2.332, 8.662], [7.341, 6.294, 5.71], [0.371, 0.977, 8.526], [3.134, 1.479, 10.86], [2.011, 0.401, 10.269], [2.702, 7.331, 5.387], [9.688, 4.899, 7.372], [8.979, 2.593, 8.346], [5.714, 4.137, 5.294], [3.195, 7.746, 11.706], [4.092, -0.501, 14.912], [8.636, 4.842, 9.693], [9.943, 1.676, 7.394], [6.085, 6.626, 14.846], [5.21, 1.019, 7.675], [5.483, 9.052, 12.552], [9.877, 0.189, 23.578], [0.144, 3.29, 15.318], [9.624, 6.565, 19.352], [1.128, 2.582, 21.563], [2.88, 4.0, 22.044], [1.128, 1.337, 23.15], [8.134, 6.582, 23.154], [8.191, 4.976, 18.857], [6.38, 4.001, 22.043], [8.006, 2.033, 19.474], [8.302, 3.145, 17.912], [8.245, 8.166, 19.554], [8.25, 0.978, 15.725], [3.631, 0.692, 16.416], [7.91, 5.54, 16.906], [8.139, 7.831, 21.571], [8.011, 0.262, 18.415], [1.13, 5.11, 21.763], [9.881, 9.246, 22.056], [1.131, 7.832, 21.57], [0.891, 2.865, 19.449], [9.88, 9.261, 19.947], [9.884, 7.878, 23.533], [2.879, 7.88, 23.526], [8.129, 1.335, 23.148], [2.877, 2.632, 23.519], [5.694, 0.653, 16.539], [6.252, 6.652, 16.882], [9.878, 2.631, 23.524], [4.628, -0.138, 21.76], [9.702, 3.897, 20.014], [6.537, 9.106, 19.96], [2.258, 7.314, 15.878], [1.038, 2.146, 17.558], [2.999, 8.137, 17.462], [3.304, 4.561, 18.036], [4.631, 5.114, 21.755], [1.192, 4.808, 18.633], [6.377, 2.631, 23.514], [2.987, 3.614, 19.915], [2.877, 9.248, 22.053], [5.978, 10.037, 18.22], [2.884, 5.437, 23.572], [6.82, 3.935, 19.919], [8.131, -0.142, 21.764], [3.899, 2.533, 17.754], [2.175, 1.649, 15.283], [4.085, -0.053, 18.521], [2.879, 0.192, 23.575], [7.055, 6.738, 18.856], [1.127, -0.14, 21.766], [4.626, 2.588, 21.56], [6.379, 9.249, 22.052], [6.061, 1.3, 19.467], [6.381, 5.438, 23.571], [1.476, 8.413, 18.878], [8.135, 2.582, 21.562], [8.132, 5.111, 21.76], [0.734, -0.139, 18.65], [4.084, 1.739, 19.568], [4.628, 1.337, 23.144], [4.632, 6.584, 23.15], [9.88, 5.436, 23.576], [9.881, 3.997, 22.048], [10.014, 1.359, 19.489], [1.131, 6.583, 23.155], [2.988, 6.506, 18.771], [6.382, 7.88, 23.524], [5.031, 8.292, 17.355], [4.63, 7.836, 21.568], [6.377, 0.191, 23.573], [1.105, 6.592, 19.654], [8.201, 3.798, 15.411], [8.565, 10.007, 13.635], [10.061, 1.195, 14.402], [2.787, 5.314, 11.17], [9.33, 2.611, 12.862], [2.131, 1.057, 19.626], [6.392, -0.482, 14.767], [4.93, 5.32, 17.254], [7.294, 2.784, 11.746], [2.092, 5.621, 13.095], [10.238, 8.043, 13.038], [2.179, 9.959, 17.037], [6.852, 4.511, 13.234], [7.503, 9.06, 16.742], [2.364, 2.61, 11.689], [10.099, 10.061, 16.956], [0.193, 2.304, 11.168], [2.347, 8.779, 13.688], [1.217, 5.566, 14.947]]}, "run_times": ["melt and quench of 2 cells with the learned potential PET-MAD, 64 runs (163 atoms): 2,127 to 6,183 s each on 4 vCPUs (AMD EPYC, Intel Xeon).", "r²SCAN relaxation in VASP, 128 runs (163 atoms): 764 to 6,133 s each on 16 vCPUs (AMD EPYC, Intel Xeon).", "HSE06 single point in VASP, 4 runs (163 atoms): 1,410 to 1,821 s each on 16 vCPUs (AMD EPYC, Intel Xeon)."]}